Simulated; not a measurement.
{"formula": "Tl3AgU2S6", "space_group": "C2/m", "property": "magnetic ground state among collinear orders", "method": {"name": "r²SCAN+rVV10", "program": "dft", "known_error": "On compounds of Ce, Yb and the actinides in our tests, it told rightly whether a magnet has a net moment or is an antiferromagnet in 29 of 41, and gave moments to 30 of 43 that have no magnetic order. Its competing phases and elements may have used any of our builds. Put on one zero, their energies agreed within 0.13 meV per atom in nine of ten, but about one magnetic run in fifty ended in another state."}, "notes": ["The moments are spins alone, and a site's is that within a sphere whose radius is about 0.4 of its atom's shortest bond.", "A label such as S1 counts that element's sites, in the structure's order.", "The values with spin–orbit coupling rest on a further run, with no atom moved and the spins started along c. All the others leave it out. A small change in an actinide's spin doesn't show that the coupling matters little.", "A partly filled 5f shell has several states in r²SCAN, and a calculation can end in one that is up to 0.1 eV per atom above the lowest, with another gap and another ranking of the magnetic orders.", "The moments on uranium are the spins alone, without the orbital moment, which opposes the spin and is usually as large or larger. The real moments on uranium, and their order, may be quite different, or they may vanish.", "r²SCAN puts the filled 5f levels of uranium too high and the empty ones too low, which can close a gap.", "The ground state's two gaps alone don't show whether spin–orbit coupling has inverted the bands.", "r²SCAN+rVV10 can give a metal moments that are too large, or that the real one lacks, and can choose the wrong order."], "caution": "Some of these results are doubtful; see the notes after them.", "values": {"magnetic_order": "antiferromagnetic", "kind_of_order_is_decided_in_this_method": false, "net_moment_μB_per_formula_unit": 0.0, "site_moments_μB": {"U": [1.91, -1.91], "S1": [0.06, -0.06], "S2": [0.06, -0.06]}, "with_spin_orbit": {"sizes_of_spin_moments_μB": {"U": 1.76}}, "without_it_on_the_same_k_points": {"sizes_of_spin_moments_μB": {"U": 1.91}}, "list_of_orders": [{"order": "the ground state's order (spins opposed in none of the U–U pairs at 3.96 Å, none at 3.99 Å and all at 7.79 Å)", "energy_meV_per_magnetic_atom": -0.6}, {"order": "parallel spins", "energy_meV_per_magnetic_atom": 0}, {"order": "spins opposed in 1/4 of the U–U pairs at 3.96 Å, half at 3.99 Å and all at 7.79 Å", "energy_meV_per_magnetic_atom": 28}, {"order": "spins opposed in none of the U–U pairs at 3.96 Å, all at 3.99 Å and all at 7.79 Å", "energy_meV_per_magnetic_atom": 32}, {"order": "spins opposed in all of the U–U pairs at 3.96 Å, none at 3.99 Å and all at 7.79 Å", "energy_meV_per_magnetic_atom": 85}]}, "structure": {"cell": {"a": 6.861, "b": 11.953, "c": 7.794, "beta": 106.55}, "sites": [["Tl", "2a", 0, 0, 0], ["Tl", "4g", 0, 0.3422, 0], ["Ag", "2d", 0, 0.5, 0.5], ["U", "4h", 0, 0.167, 0.5], ["S", "4i", 0.218, 0, 0.6943], ["S", "8j", 0.2456, 0.3217, 0.708]], "relaxed_in": "r²SCAN+rVV10", "starting_structure": "a calculated one from the Alexandria database"}, "ground_state": {"method": "r²SCAN+rVV10", "program": "dft", "energy_above_hull_meV_per_atom": 22}, "notes_on_the_results": {"notes": ["By their coarse meshes of k-points, the list's energies can be several meV off.", "The magnetic order is undecided, since the lowest states are too close to rank with confidence. One of them has a net moment of 4.0 μB per formula unit, and the values are for another. Spins are parallel out to 6.89 Å, and opposed in all of the U–U pairs at 7.79 Å and in all at 7.82 Å. The spins form alternating (001) layers, 7.5 Å apart.", "This is the lowest state found from 14 collinear starts. The list's distances and energies, per U, are from rougher runs with fewer k-points, on the structure relaxed from parallel spins. With the full k-points, and relaxed only where that promised a gain, this state lies 0.7 meV per U below parallel spins. Relaxing this order promised next to no gain, so its structure is the one to which the parallel start relaxed. The list leaves out further states, from +43 up.", "The ground state's bands, in r²SCAN+rVV10, touch or overlap only slightly, and that functional can close a real gap."]}}